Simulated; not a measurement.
{"fragment": "CH3", "formula": "CH3", "face": "θ-CuAl₂(101)", "about": "Part of a network of reactions for the thermal atomic layer deposition of CuAl2 on itself. The slab was cut from the crystal at rev-vdW-DF2's lattice (a = 6.044, c = 4.870 Å), and is 6.3 Å thick, with its lowest 42% of atoms held and Al and Cu outermost. In rev-vdW-DF2 its surface energy is 20% above that of the lowest face that was tried, (001), at chemical potentials midway between those of the film's equilibria with its two neighbouring solids. In rev-vdW-DF2's tests of this slab with Cl, CO and an adatom, a finer k-mesh than the energies' moved an energy of adsorption by up to 0.03 eV (2.5%), a wider cell (where the site was the same) by 0.01 eV (1.1%), and more held layers by 0.11 eV (10.4%), where the percentages are of those energies' mean size. By rev-vdW-DF2's static energies this ending would take up more Al even at the film's Al-poor limit, so a lone fragment here binds to a face that would probably be partly covered. The film is taken to be this form of the crystal, though it may grow in another, or be amorphous.", "method": "Plane-wave PAW DFT. rev-vdW-DF2 made the structures and vibrations, from starts that learned potentials proposed, and r²SCAN+rVV10, optB88-vdW and RPBE are single points on those structures. optB88-vdW is close kin to rev-vdW-DF2, so their agreement shows little, and RPBE has no dispersion, so it binds large fragments too weakly. A star marks what is adsorbed. Each fragment is alone in its cell on a clean face, where a film that grows is crowded and rough. Energies are electronic, with no zero-point energy unless they say so. The slab is Al48Cu24, with its lowest 30 atoms held, in a cell of 1.41 nm² by 22.5 Å, with a dipole correction. Its k-mesh is 2×2 shifted for structures and 3×3 shifted for energies, which are extrapolated from a Gaussian smearing of 0.2 eV. Each energy had a search for lower electronic states. rev-vdW-DF2's also tested for a magnet, and the other methods have spin only where it found one. Free molecules and solids were relaxed in rev-vdW-DF2 too, in cells and meshes of their own, and each method has one cutoff for them and the slab. Atoms count as bonded within 1.22 times the sum of their covalent radii plus 0.1 Å, and hollows of different stacking aren't told apart. Wavenumbers are with the slab held still, so by the reduced mass the stretch of a bond to one of its atoms is too low, by up to about half where that atom is much the lighter.", "search": "The learned potential PET-MAD relaxed 32 starts, which were made by docking it at random sites. It then tried 16 changes to the lowest. Another learned potential relaxed 96 more starts. DFT relaxed 2 of the proposed structures.", "known_errors": ["Against 9 binding energies of H, O and small molecules on Ru, Rh and Ir, derived from measurements, the mean absolute error was 0.33 eV (29% of the mean size) in rev-vdW-DF2, 0.49 (43%) in r²SCAN+rVV10, 0.33 (29%) in optB88-vdW and 0.29 (25%) in RPBE. In rev-vdW-DF2, all of them were too strong. RPBE's error is mostly that of NH₃ and two alkanes, which it binds too weakly or not at all. In rev-vdW-DF2, 7 differences between them of over 0.2 eV (0.61 on average) were 25% off, and 100% had the right sign. So rev-vdW-DF2 missed our pass mark (0.2 eV and 25%, with differences under 50% off and 85% right in sign). Trends between faces are barely tested. No measured case had a halogen, a precursor or a large ligand, or was on Mo or a compound.", "A random 75 early fragments were searched again, about three times as hard and from another seed. In rev-vdW-DF2 that found a state over 0.1 eV lower (3% of a mean formation energy) in 6 of them, by at most 0.8 eV. The larger ones among them had had about 50 to 65 starts on PET-MAD, where later ones have 112."], "adsorption_energy_eV": {"reaction": "CH3(g) → CH3*", "unpaired_electrons_in_the_gas": 1, "rev-vdW-DF2": -2.19, "r²SCAN+rVV10": -2.18, "optB88-vdW": -2.18, "RPBE": -1.79, "range": "0.40 eV, 19% of their mean size (0.01 eV without RPBE)", "signs": "agree"}, "formation_energy_eV": {"reaction": "CH4(g) → CH3* + 0.5 H2(g)", "rev-vdW-DF2": 0.27, "r²SCAN+rVV10": 0.17, "optB88-vdW": 0.23, "RPBE": 0.58, "range": "0.41 eV, 131% of their mean size (0.10 eV without RPBE)", "signs": "agree"}, "desorption": {"about": "Whole, by detailed balance with an ideal gas, assuming that every collision sticks with no barrier, on 15 sites a nm². It may react sooner. The adsorbate's atoms vibrate harmonically on a rigid slab, with imaginary modes and those under 50 cm⁻¹ raised to that, which understates the entropy of what is loosely bound.", "°C": [200, 300, 400], "rev-vdW-DF2_zero_point_change_on_adsorbing_eV": 0.13, "free_energy_of_adsorption_at_10_Pa_eV": {"rev-vdW-DF2": [-1.02, -0.79, -0.57], "r²SCAN+rVV10": [-1.01, -0.78, -0.56], "optB88-vdW": [-1.01, -0.78, -0.56], "RPBE": [-0.62, -0.4, -0.17]}, "log10_rate_constant_per_s": {"rev-vdW-DF2": [-6.5, -2.7, 0.0], "r²SCAN+rVV10": [-6.4, -2.6, 0.1], "optB88-vdW": [-6.4, -2.6, 0.0], "RPBE": [-2.3, 0.8, 2.9], "range": [4.2, 3.5, 2.9], "range_without_RPBE": [0.1, 0.1, 0.1]}}, "in_rev-vdW-DF2": {"bonded": "C to 1 Al", "bonds_to_the_slab_Å": {"C1–Al(s)": [2.0]}, "own_bonds_Å": {"C1–H2": 1.1, "C1–H3": 1.1, "C1–H4": 1.1}, "bader_charge_e": -0.68, "bader_charges_e": {"C1": -0.7, "H2": -0.0, "H3": 0.01, "H4": 0.01}, "work_function_eV": {"clean": 4.6, "with_it": 4.54}, "largest_move_of_a_slab_atom_Å": 0.13, "wavenumbers_cm-1": "76 95 117 458 604 618 1150 1377 1387 2914 2987 3007", "structure_Å": "C1 0.00 0.00 1.84; H2 0.41 -1.01 2.02; H3 0.79 0.73 2.09; H4 -0.85 0.15 2.53; Al(s) -0.63 0.39 -0.01"}, "run_times": ["a search for a fragment's poses with the learned potential PET-MAD (76 atoms): 119 s on 16 vCPUs (AMD EPYC).", "relaxations with a learned potential, and not DFT (76 atoms): 12 s on one shared H100.", "rev-vdW-DF2 relaxation of a slab, 3 runs (72 to 76 atoms): 53 to 117 s each on 16 vCPUs (AMD EPYC, Intel Xeon).", "rev-vdW-DF2 single point on a slab, with a search for lower electronic states, 3 runs (72 to 76 atoms): 18 to 276 s each on 16 vCPUs (AMD EPYC, Intel Xeon).", "r²SCAN+rVV10 single point on a slab, with a search for lower electronic states, 2 runs (72 to 76 atoms): 152 to 498 s each on 16 vCPUs (Intel Xeon).", "optB88-vdW single point on a slab, with a search for lower electronic states, 2 runs (72 to 76 atoms): 28 to 61 s each on 16 vCPUs (AMD EPYC).", "RPBE single point on a slab, with a search for lower electronic states, 2 runs (72 to 76 atoms): 21 to 34 s each on 16 vCPUs (AMD EPYC).", "rev-vdW-DF2 force constants of an adsorbate by finite differences in the DFT code (76 atoms): 395 s on 16 vCPUs (Intel Xeon)."]}